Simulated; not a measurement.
{"formula": "LaAu3Al3", "space_group": "Pmmn", "property": "optical response and colour of a metal", "method": {"name": "r²SCAN", "program": "dft", "known_error": "In our tests on 21 metals, its reflectance near 633 nm missed the measured one by 4 percentage points in the median, but by 19 to 28 in copper, TiN and AuAl₂, and in an earlier test by 38 in VN."}, "notes": ["The spectrum is that of independent particles, without local fields or spin–orbit coupling. The free electrons' damping isn't calculated, but taken as 0.1 eV. The transitions between bands are smeared by 0.1 eV, and their lifetimes, which would smooth peaks and dips, are left out.", "A reflectance is a flat surface's at normal incidence, and the colour is that of its mirror reflection in daylight. They and ε are means over polarisations. The film is free-standing and has that mean ε, and the sunlight is AM1.5G. The sphere is far smaller than the wavelength, and a value for a range is a mean over photon energy. The dip is the lowest clear local minimum from 390 to 750 nm, and its place is only rough.", "r²SCAN puts the filled d bands of Au too high, so any transitions from them begin too low, in a true metal by some tenths of an eV. r²SCAN misplaces the f levels of La, so the transitions from or to them are unreliable.", "The lowest plasmon is taken as the first energy at which ε₁ rises through zero with an ε₂ under 2, or under 5 if that zero is sharp. The strongest peak of energy loss can lie far higher. Over 8 eV ε₁ often grazes zero, so the plasmon can be many eV wide, and another zero could have counted. Its energy hasn't been tested against measurement."], "structure": {"origin_choice": 2, "cell": {"a": 4.389, "b": 7.15, "c": 8.68}, "sites": [["La", "2a", 0.25, 0.25, 0.239], ["Au", "2b", 0.25, 0.75, 0.4449], ["Au", "4e", 0.25, 0.0297, 0.8994], ["Al", "2b", 0.25, 0.75, 0.1314], ["Al", "4e", 0.25, 0.0555, 0.6069]], "relaxed_in": "r²SCAN", "starting_structure": "a guess, made by putting other elements into another crystal's structure, and relaxing or resizing it with learned potentials"}, "values": {"unscreened_plasma_energy_of_free_electrons_eV": 4.36, "least_unscreened_plasma_energy_over_polarisations_eV": 3.61, "polarisation_of_plasmon_and_onset": "along a", "lowest_plasmon_eV": 13.36, "interband_onset_eV": null, "reflectance_percent": {"450 nm": 50, "550 nm": 50, "633 nm": 56, "650 nm": 57}, "permittivity_at_633_nm": {"ε1": -3.3, "ε2": 16}, "dip_in_reflectance": {"wavelength_nm": 510, "reflectance_percent": 48}, "interband_ε2": {"0.5 eV": 92, "0.75 eV": 52, "1 eV": 35, "1.25 eV": 30, "1.5 eV": 20, "2 eV": 16, "3 eV": 14, "5 eV": 7.3}, "plasmonic_quality_−ε1/ε2_at_633_nm": 0.2, "colour_CIELAB": {"L*": 77, "a*": 4, "b*": 2, "C*": 4}, "sunlight_absorbed_by_an_opaque_piece_percent": 38, "daylight_through_a_10_nm_film_percent": 29, "width_of_hyperbolic_range_eV": 0.0, "absorption_of_a_small_sphere_in_water_um2_per_um3": {"400 to 700 nm": 17, "700 to 1350 nm": 5.3}, "mean_interband_ε2_from_800_to_2500_nm": 42}, "ground_state": {"method": "r²SCAN", "program": "dft", "energy_above_hull_meV_per_atom": 6, "magnetic_order": "none"}, "notes_on_the_results": {"notes": ["The free electrons' plasma energy is 4.36 eV (5.1 along a, 4.3 along b and 3.6 along c). The plasmon is given for light polarised along a, where the crystal conducts best. With the transitions between bands, the lowest plasmon lies at 13.36 eV, where that polarisation's ε₁ rises through zero and ε₂, with the free electrons' part, is 1.2.", "For light polarised along a, the ε₂ of the transitions between bands is already over 1 at 0.3 eV, the lowest energy that is looked at, so no onset is given. A clear window, in which it stays under 1 just above the plasmon, is looked for only where the plasmon lies under 5 eV.", "The absorption of a small sphere of it in water has no strong, clear peak between 0.5 and 5 eV, but rises to 72 μm² per μm³ by 5 eV. The sphere's plasmon needs ε₁ near −3.5 and a small ε₂.", "From 2.29 eV to 2.66 eV, ε₁ is negative for one polarisation and positive for another, and that is the widest of several such stretches. But to count as hyperbolic it has to be larger in size than ε₂ in both, and no such range is 0.05 eV wide. Within that stretch it comes nearest at 2.41 eV, where ε is −1.3 + 13i along a, 1.3 + 13i along b and −0.52 + 16i along c."]}, "run_times": {"this_property": ["r²SCAN single point with independent-particle optics (14 atoms, 240 k-points, 120-point k-mesh for the optics, 183 bands, k·p interpolation between the k-points): 2.6 min on 4 vCPUs (AMD EPYC)."]}}